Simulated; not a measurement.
{"formula": "HfMo2", "space_group": "Fd-3m", "property": "relaxed structure and ground state", "method": {"name": "r²SCAN+rVV10", "program": "dft", "spin_orbit_shift_from": {"band gap": "r²SCAN+rVV10+SOC", "formation energy": "r²SCAN+rVV10+SOC"}, "in_general": "The crystal is relaxed with density functional theory in a plane-wave PAW code, using r²SCAN+rVV10, with spin. That is r²SCAN, a meta-GGA functional, with the nonlocal rVV10 term for dispersion forces. DFT starts from a learned potential's guess (PET-MAD or PET-OMat) where that lies near the starting structure, and from the starting structure too where the guess goes far. A few collinear magnetic orders are tried wherever a moment survives, and the relaxation keeps the starting symmetry unless such an order lowers it. All this is at 0 K, for perfectly ordered crystals, without zero-point energy, spin–orbit coupling or a Hubbard U.", "caveats": ["In tests, the formation energies of hafnium's oxides and nitrides differed by up to 0.07 eV per atom between programs that used the same functional."]}, "values": {"volume_Å3_per_atom": 17.8, "density_g_per_cm3": 11.52, "formation_energy_eV_per_atom": -0.163, "cohesive_energy_eV_per_atom": 6.39, "band_gap_eV": 0.0, "formation_energy_with_spin_orbit_eV_per_atom": -0.165, "band_gap_with_spin_orbit_eV": 0.0, "magnetic_order": "none"}, "structure": {"origin_choice": 2, "cell": {"a": 7.531}, "sites": [["Hf", "8a", 0.125, 0.125, 0.125], ["Mo", "16d", 0.5, 0.5, 0.5]], "relaxed_in": "r²SCAN+rVV10", "starting_structure": "a measured one from the Crystallography Open Database", "before_relaxation": {"space_group": "Fd-3m", "origin_choice": 2, "cell": {"a": 7.545}, "sites": [["Hf", "8a", 0.125, 0.125, 0.125], ["Mo", "16d", 0.5, 0.5, 0.5]]}}, "measured": ["Measured at an unlisted temperature: a = 7.545 Å (Rapp, Journal of the Less-Common Metals 21, 27, 1970; COD 1522747). The relaxed volume is 0.6% smaller."], "notes_on_the_results": {"notes": ["Relaxed HfMo₂: space group Fd-3m, 6 atoms in the primitive cell, 17.80 Å³ per atom, 11.52 g/cm³", "Neighbours: Hf has 12 Mo at 3.12 Å and 4 Hf at 3.26 Å. Mo has 6 Mo at 2.66 Å and 6 Hf at 3.12 Å [icosahedron].", "Formation energy: −0.163 eV per atom, from hcp Hf (space group P6_3/mmc) and bcc Mo (space group Im-3m).", "Magnetism: no moments. No lower state came from starting with parallel spins.", "Band gap (r²SCAN+rVV10): none, so it is a metal. The density of states at the Fermi level, averaged over about 0.1 eV, is 0.47 per eV per atom.", "In r²SCAN+rVV10 it is a metal with spin–orbit coupling and without it. The coupling hardly changes the density of states at the Fermi level.", "In r²SCAN+rVV10 the coupling lowers the formation energy by 0.002 eV per atom, to −0.165."]}, "run_times": {"this_calculation": ["r²SCAN+rVV10 single point, 5 runs (6 atoms): from 6 s (7×7×7 k-mesh, light settings) to 11 s (7×7×7 k-mesh, spin-polarised, light settings) on 4 vCPUs (AMD EPYC), summing to 47 s.", "r²SCAN+rVV10 relaxation (6 atoms, 7×7×7 k-mesh, 4 steps): 10 s on 4 vCPUs (AMD EPYC).", "r²SCAN+rVV10 single point with band energies (6 atoms, 432 k-points, bands at 83 k-points): 10 s on 4 vCPUs (AMD EPYC).", "r²SCAN+rVV10 single point with density of states (6 atoms, 6×6×6 k-mesh, 12×12×12 k-mesh for the density of states): 9 s on 4 vCPUs (Intel Xeon).", "r²SCAN+rVV10+SOC single point with density of states (6 atoms, 6×6×6 k-mesh, 12×12×12 k-mesh for the density of states): 10 s on 16 vCPUs (AMD EPYC).", "Together these used 7.7 vCPU-minutes."]}}